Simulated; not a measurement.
{"material": "amorphous SiO₂/largely crystalline HfO₂ with an oxide layer of 75% Ce and 25% Al", "family": "dipole layers between amorphous silica and largely crystalline hafnia", "design": {"dopant": "Al", "codopant": "Ce", "share": 75}, "added_cations_1e14_per_cm2": {"Al": 1.81, "Ce": 5.44}, "method": "Learned potentials made this structure. NEP89 quenched the two films, and PET-MAD relaxed them, and then, with every mass set to 25 u, melted the middle of the stack at 5000 K, held it at 3200 K for 4.5 ps, cooled it to 1400 K in 9 ps and then to 100 K, and relaxed it. r²SCAN at 500 eV (PAW, Γ point, dipole correction) then relaxed it for up to 12 steps, towards 0.12 eV/Å. Atoms tagged 0 stayed where the potentials put them, and those tagged 2 moved as one body. The undoped stacks' and crystalline oxides' values were calculated beforehand in the DFT code, with the same PAW files. A threshold shift is the vacuum step of a blank, which is the same stack with a layer of HfO₂, less this stack's.", "check_against_measurements": "This method missed its check: for six elements, differences between mean shifts were 0.32 V off, where 0.25 was allowed and predicting no change gives 0.44. That supports a large change's direction, and not its size. The other quantities are unchecked. Measured with Al alone, in other stacks: +40 mV for each 10¹⁴/cm² (Suarez-Segovia et al., IEEE Electron Device Letters), and +0.12 V for 0.56 nm of its oxide (Zheng et al., IEEE Transactions on Electron Devices, 2022). No measured shift was compared for Ce.", "limits": "There is no silicon channel, gate metal or fixed charge, and the layer was put at the interface by hand. The potentials have no explicit long-range electrostatics. PET-MAD's energies favour large dipoles more than r²SCAN's do, so it probably exaggerates differences between layers. The slab's free faces can set its gap. The melt's height is fixed by an assumed volume for each oxide, which the added thickness mostly repeats.", "note": "This is one small glass. Its step scatters from glass to glass by 0.6 to 1.2 V, depending on the layer, so only the mean of many is a prediction. A state's shares are as the DFT code divides it among the atoms, and another division would give other shares.", "zero_of_the_shifts": "The blank only adds HfO₂ to HfO₂, which should shift nothing, yet its vacuum step lies 0.26 ± 0.05 V from that of the stack with no layer, for an unknown cause. So the zero of these shifts is unsure by about that much, and those from the blank were mostly more negative than the measured ones.", "threshold_shift_of_all_cells_V": {"mean": -0.369, "standard_error": 0.062, "cells": 121, "mean_from_the_stack_with_no_layer": -0.102}, "r2SCAN": {"vacuum_step_hafnia_less_silica_eV": -0.95, "slab_gap_eV": 1.482, "highest_filled_state_shares": {"Si": 0.0, "O": 0.95, "Hf": 0.05, "Ce": 0.0, "Al": 0.0}, "lowest_empty_state_shares": {"Si": 0.0, "O": 0.03, "Hf": 0.0, "Ce": 0.96, "Al": 0.0}, "threshold_shift_V": -0.968, "largest_force_left_eV_per_angstrom": 0.115, "dopants": {"Al": {"effective_coordination_number": 4.48, "oxygen_bond_angstrom": 1.803, "share_of_its_oxygens_on_Si": 0.25, "share_of_its_oxygens_on_Hf": 0.5}, "Ce": {"effective_coordination_number": 4.81, "oxygen_bond_angstrom": 2.223, "share_of_its_oxygens_on_Si": 0.24, "share_of_its_oxygens_on_Hf": 0.48}}, "Si_O_Si_bridges": 45, "oxygens_on_one_Si": 6, "O_O_bonds": 0}, "structure_from_the_learned_potentials": {"cell_angstrom": [10.5, 10.5, 29.0], "elements": "Si Si O O Si O Si O O O O O Si O O O Si O O O O Si O O Si O O O O O Si O O O O O O Si O O Si O O O Si O O O O O O Si O Si O O O Si O Si Si O Si Si Si Si Si O Si O Si O O O O Hf O Hf O O Hf O O Hf Hf Hf O Hf Hf O Hf O O O O O O O O Hf Hf O O O Hf Hf O Hf O O O O O Hf O O Hf Hf O O O Hf O O O O O Hf O O O Hf Hf O O O O Hf Hf Hf O O O O O Ce Ce O O O O O O Ce O Ce O O O O O Ce O Al Ce Al O", "tags": "11101100101010010100111100111001100011101110011100100000011110100000011022212222111112112111122221212221221222112112221111211121112221221121212111111111111111111111111", "positions_angstrom": [[9.345, 7.56, 11.42], [0.59, 3.806, 11.729], [9.379, 7.897, 9.836], [8.092, 8.083, 7.68], [0.143, 2.643, 8.988], [6.744, 10.257, 13.696], [3.524, 4.917, 7.706], [3.116, 3.634, 6.761], [2.154, 9.143, 10.374], [4.098, 6.416, 5.214], [3.943, 3.113, 11.249], [0.769, 2.7, 5.785], [1.306, 9.03, 11.776], [2.774, 8.664, 6.184], [2.64, 6.227, 7.347], [7.708, 1.582, 9.565], [5.498, 5.743, 5.846], [0.034, 3.803, 10.148], [1.29, 6.825, 5.258], [4.812, 10.078, 5.778], [4.59, 8.324, 10.112], [3.348, 4.581, 10.864], [10.218, 4.366, 12.95], [4.068, 0.365, 10.802], [6.309, 0.128, 5.972], [5.06, 5.32, 7.353], [5.51, 7.731, 12.582], [8.378, 8.522, 12.291], [3.288, 4.613, 9.256], [6.863, 2.955, 7.415], [2.055, 2.389, 6.741], [5.177, 2.056, 9.177], [1.943, 4.662, 11.626], [10.346, 6.828, 7.599], [1.585, 2.335, 8.299], [8.13, 5.674, 8.693], [2.218, 9.174, 13.093], [7.575, 2.294, 11.013], [6.147, 1.831, 11.636], [6.619, 6.899, 5.79], [10.284, 1.17, 11.361], [10.307, 1.261, 9.743], [9.475, 10.146, 14.1], [3.594, 10.123, 8.213], [2.75, 7.057, 5.953], [0.864, 2.204, 12.001], [7.483, 3.896, 10.728], [6.359, 6.366, 10.39], [6.418, 1.572, 5.213], [9.166, 7.465, 5.358], [8.813, 1.72, 11.87], [3.431, 10.082, 6.607], [10.021, 4.987, 5.848], [7.791, 7.989, 6.073], [2.642, 0.963, 6.243], [6.151, 4.342, 5.239], [6.517, 0.387, 7.557], [5.14, 7.14, 11.13], [0.159, 10.175, 11.713], [3.607, 9.6, 9.8], [4.779, 1.844, 10.734], [9.66, 3.036, 7.768], [7.673, 5.442, 10.289], [9.029, 7.041, 8.519], [10.364, 6.546, 5.988], [6.956, 3.012, 5.782], [6.589, 1.735, 8.443], [8.534, 3.008, 5.386], [9.867, 3.431, 6.193], [7.379, 5.192, 14.654], [8.107, 9.342, 13.688], [7.341, 9.453, 5.52], [5.948, 7.368, 23.781], [8.34, 9.117, 21.774], [3.141, 0.367, 23.729], [5.448, 3.911, 18.377], [5.619, 2.118, 21.97], [9.757, 0.364, 22.259], [5.948, 0.368, 23.781], [3.091, 9.119, 21.772], [0.191, 7.274, 18.257], [6.653, 2.149, 17.991], [4.224, 3.873, 20.081], [2.79, 2.158, 19.724], [0.241, 3.912, 18.341], [7.092, 9.117, 23.359], [1.661, 7.401, 19.788], [8.055, 2.133, 19.624], [4.506, 7.368, 22.254], [1.714, 0.396, 19.837], [2.774, 9.101, 19.65], [1.549, 2.153, 17.981], [6.936, 7.355, 19.884], [5.619, 5.617, 21.969], [3.09, 2.119, 21.772], [0.699, 0.364, 23.785], [3.09, 5.621, 21.772], [8.628, 2.409, 15.036], [8.389, 3.868, 23.733], [8.075, 5.57, 19.625], [1.844, 5.615, 23.359], [5.948, 3.869, 23.783], [0.369, 9.116, 21.971], [0.393, 7.664, 11.922], [7.093, 5.617, 23.36], [1.844, 2.115, 23.359], [9.48, 3.908, 20.093], [7.093, 2.116, 23.36], [0.698, 3.866, 23.787], [3.139, 3.867, 23.727], [5.004, 3.458, 16.271], [4.302, 8.272, 14.918], [8.34, 2.119, 21.775], [5.467, 7.324, 18.458], [1.258, 9.147, 17.981], [3.14, 7.368, 23.73], [9.756, 7.365, 22.26], [4.507, 3.868, 22.255], [4.161, 9.082, 18.234], [9.377, 5.546, 18.04], [6.939, 3.811, 19.892], [2.794, 5.651, 19.632], [0.368, 5.615, 21.973], [4.222, 0.386, 20.146], [4.478, 1.664, 14.238], [9.492, 7.374, 20.054], [0.368, 2.116, 21.974], [5.441, 0.352, 18.489], [4.182, 7.348, 20.148], [5.146, 0.545, 16.418], [0.7, 7.365, 23.784], [1.845, 9.114, 23.358], [9.756, 3.865, 22.26], [7.91, 8.224, 14.877], [8.389, 7.368, 23.734], [8.389, 0.366, 23.732], [1.41, 5.61, 18.099], [8.102, 9.077, 19.658], [4.508, 0.369, 22.256], [0.302, 0.523, 18.348], [5.618, 9.118, 21.969], [9.516, 0.206, 19.97], [8.34, 5.62, 21.774], [4.161, 5.67, 18.141], [6.298, 7.517, 16.543], [1.22, 9.054, 15.42], [6.494, 1.875, 15.491], [2.702, 0.11, 15.388], [4.103, 5.901, 11.397], [6.978, 0.407, 19.903], [0.332, 3.883, 16.197], [4.092, 2.079, 18.212], [8.734, 6.047, 11.384], [5.983, 6.746, 14.647], [9.035, 8.633, 17.802], [4.418, 9.942, 13.831], [6.657, 9.213, 18.163], [0.2, 0.42, 16.299], [0.402, 7.362, 16.075], [1.674, 3.865, 19.875], [6.636, 5.536, 18.16], [9.457, 4.596, 14.96], [9.478, 2.159, 18.189], [7.636, 8.866, 16.621], [3.271, 2.045, 16.07], [9.272, 0.809, 15.416], [7.851, 0.132, 16.227]]}, "structure_after_r2SCAN": {"cell_angstrom": [10.5, 10.5, 29.0], "elements": "Si Si O O Si O Si O O O O O Si O O O Si O O O O Si O O Si O O O O O Si O O O O O O Si O O Si O O O Si O O O O O O Si O Si O O O Si O Si Si O Si Si Si Si Si O Si O Si O O O O Hf O Hf O O Hf O O Hf Hf Hf O Hf Hf O Hf O O O O O O O O Hf Hf O O O Hf Hf O Hf O O O O O Hf O O Hf Hf O O O Hf O O O O O Hf O O O Hf Hf O O O O Hf Hf Hf O O O O O Ce Ce O O O O O O Ce O Ce O O O O O Ce O Al Ce Al O", "tags": "11101100101010010100111100111001100011101110011100100000011110100000011022212222111112112111122221212221221222112112221111211121112221221121212111111111111111111111111", "positions_angstrom": [[9.308, 7.532, 11.359], [0.584, 3.79, 11.728], [9.447, 7.888, 9.8], [8.092, 8.083, 7.68], [0.142, 2.632, 8.984], [6.691, 10.17, 13.571], [3.524, 4.917, 7.706], [3.116, 3.634, 6.761], [2.122, 9.092, 10.301], [4.098, 6.416, 5.214], [3.943, 3.075, 11.258], [0.769, 2.7, 5.785], [1.29, 8.96, 11.702], [2.774, 8.664, 6.184], [2.64, 6.227, 7.347], [7.715, 1.563, 9.556], [5.498, 5.743, 5.846], [0.034, 3.785, 10.149], [1.29, 6.825, 5.258], [4.812, 10.078, 5.778], [4.548, 8.265, 10.026], [3.35, 4.542, 10.864], [10.197, 4.326, 12.936], [4.062, 0.315, 10.773], [6.309, 0.128, 5.972], [5.06, 5.32, 7.353], [5.525, 7.746, 12.456], [8.273, 8.539, 12.056], [3.297, 4.608, 9.258], [6.863, 2.955, 7.415], [2.055, 2.389, 6.741], [5.188, 2.046, 9.198], [1.949, 4.636, 11.632], [10.346, 6.828, 7.599], [1.585, 2.335, 8.299], [8.13, 5.674, 8.693], [2.254, 8.947, 12.982], [7.579, 2.258, 11.008], [6.154, 1.799, 11.648], [6.619, 6.899, 5.79], [10.302, 1.152, 11.355], [10.318, 1.242, 9.738], [9.389, 9.884, 13.988], [3.594, 10.123, 8.213], [2.75, 7.057, 5.953], [0.878, 2.19, 11.995], [7.476, 3.862, 10.722], [6.327, 6.3, 10.332], [6.418, 1.572, 5.213], [9.166, 7.465, 5.358], [8.821, 1.679, 11.862], [3.431, 10.082, 6.607], [10.021, 4.987, 5.848], [7.791, 7.989, 6.073], [2.642, 0.963, 6.243], [6.151, 4.342, 5.239], [6.517, 0.387, 7.557], [5.122, 7.105, 11.042], [0.228, 10.174, 11.731], [3.587, 9.572, 9.768], [4.78, 1.793, 10.751], [9.66, 3.036, 7.768], [7.659, 5.399, 10.261], [9.029, 7.041, 8.519], [10.364, 6.546, 5.988], [6.956, 3.012, 5.782], [6.589, 1.735, 8.443], [8.534, 3.008, 5.386], [9.867, 3.431, 6.193], [7.392, 4.777, 14.38], [7.993, 9.191, 13.519], [7.341, 9.453, 5.52], [5.89, 6.754, 23.474], [8.283, 8.503, 21.467], [3.083, -0.247, 23.422], [5.38, 3.329, 18.1], [5.561, 1.504, 21.663], [9.7, -0.25, 21.952], [5.89, -0.246, 23.475], [3.033, 8.505, 21.465], [0.141, 6.689, 17.982], [6.568, 1.594, 17.695], [4.165, 3.257, 19.777], [2.752, 1.552, 19.435], [0.216, 3.291, 18.081], [7.034, 8.503, 23.052], [1.608, 6.816, 19.494], [7.976, 1.544, 19.324], [4.448, 6.754, 21.948], [1.668, -0.222, 19.578], [2.748, 8.495, 19.344], [1.477, 1.553, 17.751], [6.881, 6.754, 19.566], [5.561, 5.003, 21.662], [3.032, 1.505, 21.465], [0.641, -0.25, 23.478], [3.032, 5.007, 21.466], [8.539, 2.061, 15.014], [8.331, 3.255, 23.426], [8.027, 4.967, 19.31], [1.786, 5.001, 23.053], [5.89, 3.255, 23.476], [0.311, 8.502, 21.665], [0.328, 7.639, 11.931], [7.035, 5.003, 23.053], [1.786, 1.501, 23.053], [9.422, 3.323, 19.772], [7.035, 1.503, 23.053], [0.64, 3.252, 23.481], [3.081, 3.254, 23.421], [4.9, 2.936, 16.0], [4.267, 7.619, 14.766], [8.282, 1.505, 21.468], [5.427, 6.72, 18.141], [1.199, 8.546, 17.685], [3.082, 6.754, 23.424], [9.698, 6.751, 21.953], [4.449, 3.255, 21.948], [4.113, 8.48, 17.901], [9.312, 4.92, 17.652], [6.877, 3.224, 19.609], [2.741, 5.062, 19.345], [0.31, 5.002, 21.666], [4.177, -0.217, 19.817], [4.188, 1.202, 14.001], [9.43, 6.74, 19.722], [0.31, 1.502, 21.668], [5.373, -0.234, 18.149], [4.135, 6.757, 19.831], [5.099, -0.031, 16.037], [0.642, 6.751, 23.478], [1.787, 8.5, 23.052], [9.698, 3.251, 21.954], [7.74, 7.946, 14.563], [8.331, 6.754, 23.427], [8.332, -0.248, 23.425], [1.337, 5.02, 17.834], [8.022, 8.488, 19.37], [4.45, -0.245, 21.95], [0.246, -0.1, 18.144], [5.561, 8.504, 21.662], [9.444, -0.401, 19.709], [8.282, 5.006, 21.468], [4.1, 5.082, 17.847], [6.402, 6.902, 16.274], [1.044, 8.582, 15.196], [6.417, 1.443, 15.229], [2.645, -0.481, 15.371], [4.12, 5.856, 11.417], [6.904, -0.177, 19.577], [0.398, 3.269, 15.937], [4.011, 1.473, 17.878], [8.702, 6.025, 11.355], [5.954, 6.311, 14.342], [9.0, 8.107, 17.522], [4.359, 9.486, 13.845], [6.582, 8.624, 17.876], [0.172, -0.081, 16.1], [0.291, 6.797, 15.786], [1.63, 3.269, 19.598], [6.586, 4.925, 17.858], [9.428, 4.274, 14.984], [9.418, 1.54, 17.903], [7.592, 8.38, 16.363], [3.083, 1.587, 15.803], [9.202, 0.465, 15.388], [7.802, -0.324, 16.102]]}, "run_times": ["melt and quench of 2 cells with the learned potential PET-MAD, 64 runs (167 atoms): 2,063 to 5,557 s each on 4 vCPUs (AMD EPYC, Intel Xeon).", "r²SCAN relaxation, 128 runs (167 atoms): 404 to 10,695 s each on 16 vCPUs (AMD EPYC, Intel Xeon).", "HSE06 single point, 3 runs (167 atoms): 471 to 1,102 s each on 16 vCPUs (AMD EPYC, Intel Xeon)."]}